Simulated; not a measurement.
{"formula": "Mn3Pd4Ga", "space_group": "I4/mmm", "property": "magnetocrystalline anisotropy and orbital moments", "method": {"name": "r²SCAN with spin–orbit coupling, in the projected form, by second variation, summed by tetrahedra", "program": "dft", "known_error": "On 20 ferromagnetic metals in our tests, given their measured structures and orders, it had the measured easy direction for 16 and the anisotropy constant within a factor of two for 10, but another order can reverse its sign. r²SCAN has no unique form for spins that can tilt. On 60 random magnets with small cells, in the DFT code but with smearing, older PAW data and coarser k-meshes, the spin–orbit part in its multicollinear form, which we trust less, differed from the projected form's by a median of 21%, and had the other sign for 6. In the projected form, second variation came within 10% of self-consistent runs for 56 of the 58 of those that had both."}, "notes": ["These values belong to the calculated collinear order, which may well not be the real one, and another order would have others.", "The anisotropy is for 0 K, and includes the dipolar energy. We haven't tested the orbital moments against measurements.", "The remaining notes are on the crystal's structure and ground state.", "r²SCAN can give a metal moments that are too large, or that the real one lacks, and can choose the wrong order.", "r²SCAN's large moments on Mn made several metals' volumes over 5% too large in our tests."], "caution": "The crystal's structure or ground state is in some doubt; see the notes after the results.", "structure": {"cell": {"a": 4.037, "c": 14.44}, "sites": [["Mn", "2a", 0, 0, 0], ["Mn", "4e", 0, 0, 0.2504], ["Pd", "8g", 0, 0.5, 0.1222], ["Ga", "2b", 0, 0, 0.5]], "relaxed_in": "r²SCAN", "starting_structure": "a calculated one from the Alexandria database"}, "values": {"anisotropy_constant_MJ_per_m3": -0.7, "anisotropy_energy_meV_per_magnetic_atom": -0.17, "easy_plane_at_right_angles_to": "c", "direction_is_clear_of_the_k_point_error": true, "field_that_turns_it_out_of_the_plane_T": 3.9, "spin_magnetisation_T": 0.46, "orbital_moments_μB": {"spins along c": {"Mn1": 0.014, "Mn2": 0.011, "Pd": 0.008}, "spins along a": {"Mn1": 0.011, "Mn2": 0.012, "Pd": 0.007}}}, "ground_state": {"method": "r²SCAN", "program": "dft", "energy_above_hull_meV_per_atom": 17, "magnetic_order": "ferrimagnetic", "kind_of_order_is_decided_in_this_method": false}, "notes_on_the_results": {"notes": ["In the calculated order, spins are opposed in all of the Mn2–Mn2 pairs at 2.85 Å and in half of the Mn1–Mn2 pairs at 3.62 Å. An element's sites are numbered as they come in the structure. The real crystal's pattern can be another.", "Spin–orbit coupling is added to the collinear state by second variation. In r²SCAN the spin moments within atomic spheres are Mn1 4.13, Mn2 ±4.16, Pd 0.10, Ga −0.03 μB.", "The spins lie in the plane at right angles to c. Along c they cost 0.171 meV per magnetic atom more, so K = −0.70 MJ/m³, to within about 0.02 from the k-points and how they are summed.", "In meV per magnetic atom, the energy along a less that along c is made of −0.214 from spin–orbit coupling in second variation with smearing, −0.001 from removing the smearing and +0.044 from the dipolar fields between the atoms (without a sample's shape). Half the change in each element's spin–orbit energy is Mn −0.069, Pd −0.129, Ga −0.011. That splits what two elements cause together equally between them, and would add up to the first part if second order were exact.", "Orbital moments are means over a site's atoms, projected on orthogonalised (Löwdin) atomic orbitals, in second variation, and positive where parallel to the atom's spin.", "As a magnet it has no easy axis, and so no magnetic hardness.", "The dipolar part is summed over the spin density of the run without spin–orbit coupling. It leaves out each atom's field on itself, taking an atom to be all the points that lie nearest to it.", "In its projected form, r²SCAN sees the spin density only along the direction that is being tested, so a tilt of the spins away from that direction has no exchange field.", "The finest k-mesh has 13,122 points. The directions' energies are summed on it by tetrahedra, which have no smearing but converge more slowly with the k-mesh. The density, the spin and orbital moments and the elements' shares have a Gaussian smearing of 0.1 eV. The PAW data and the cutoff, of 528 eV, are the defaults of the DFT code.", "The remaining notes are on the crystal's structure and ground state.", "The magnetic order is undecided, since most of the net moment is that of Mn spins, alone or in chains or layers, on which the other spins' couplings largely cancel, and no order was obtained that differs only in that these alternate.", "In its magnetic order, a distortion shifts atoms by up to 0.02 Å, which is averaged out in the structure that is given."]}, "run_times": {"this_property": ["r²SCAN single point (8 atoms, 486 k-points, spin-polarised): 28 s on 4 vCPUs (Intel Xeon).", "NumPy and SciPy, dipolar sum over the spin density: 3 s on 4 vCPUs (Intel Xeon).", "r²SCAN single point with force-theorem magnetic anisotropy, continued from the converged state, 2 runs (8 atoms, 486 k-points, spin-polarised): 4.1 min (3,888-point k-mesh for the non-self-consistent bands) and 10 min (13,122-point k-mesh for the non-self-consistent bands) on 4 vCPUs (Intel Xeon).", "Together these used 60 vCPU-minutes."]}}